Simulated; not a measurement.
{"formula": "Ca7TaSi2N9", "space_group": "P2_1/m", "property": "relaxed structure and formation energy", "method": {"name": "r²SCAN", "program": "dft", "known_error": "On compounds other than oxides and halides in our tests, it missed measured formation enthalpies by 0.06 eV per atom and volumes by 1.6% on average. Its competing phases and elements may have used any of our builds. Put on one zero, their energies agreed within 0.13 meV per atom in nine of ten, but about one magnetic run in fifty ended in another state."}, "notes": ["A learned potential took the relaxation's first steps, and DFT finished it. No distortion of lower symmetry was looked for, except any that an order of spins or orbitals brings, so the crystal may be unstable against one.", "The values with spin–orbit coupling rest on a further run, with no atom moved. All the others leave it out.", "The hull is built from a list of measured and predicted phases of these elements, in the same method. Most of those were relaxed by a learned potential and then loosely by DFT, which in a few left the potential's cell as it was.", "In our tests the cohesive energies of 22 transition metals missed by 0.4 eV per atom on average, and a compound carries its elements' errors in proportion.", "A label such as Ca1 counts that element's sites, in the structure's order.", "Our list of phases has no other structure of this formula, so none was compared.", "The gap in r²SCAN is typically 20 to 30% too narrow, by our tests."], "structure": {"cell": {"a": 6.024, "b": 9.882, "c": 8.957, "beta": 91.92}, "sites": [["Ca", "2e", 0.091, 0.25, 0.1994], ["Ca", "4f", 0.0683, 0.5775, 0.1694], ["Ca", "4f", 0.2481, 0.0784, 0.505], ["Ca", "4f", 0.4318, 0.5569, 0.8339], ["Ta", "2e", 0.7202, 0.25, 0.4395], ["Si", "2e", 0.3235, 0.25, 0.9378], ["Si", "2e", 0.5415, 0.25, 0.7225], ["N", "2e", 0.2474, 0.25, 0.7407], ["N", "2e", 0.443, 0.25, 0.3331], ["N", "2e", 0.6198, 0.25, 0.9157], ["N", "4f", 0.1158, 0.5987, 0.6572], ["N", "4f", 0.2325, 0.1005, 0.0178], ["N", "4f", 0.3645, 0.6109, 0.371]], "relaxed_in": "r²SCAN", "before_relaxation": {"source": "a guess, made by putting other elements into another crystal's structure, and relaxing or resizing it with learned potentials", "space_group": "P2_1/m", "cell": {"a": 6.021, "b": 9.874, "c": 8.957, "beta": 91.95}, "sites": [["Ca", "2e", 0.0889, 0.25, 0.1986], ["Ca", "4f", 0.0676, 0.5773, 0.1692], ["Ca", "4f", 0.2471, 0.0779, 0.5042], ["Ca", "4f", 0.4332, 0.5545, 0.831], ["Ta", "2e", 0.7196, 0.25, 0.4395], ["Si", "2e", 0.3248, 0.25, 0.9386], ["Si", "2e", 0.5404, 0.25, 0.7225], ["N", "2e", 0.247, 0.25, 0.7412], ["N", "2e", 0.442, 0.25, 0.3335], ["N", "2e", 0.6207, 0.25, 0.9148], ["N", "4f", 0.1158, 0.5987, 0.6571], ["N", "4f", 0.2334, 0.1005, 0.0178], ["N", "4f", 0.3649, 0.6107, 0.3705]]}}, "values": {"formation_energy_eV_per_atom": -1.421, "energy_above_hull_meV_per_atom": 0, "cohesive_energy_eV_per_atom": 5.37, "band_gap_eV": 2.54, "gap_is_direct": true, "least_direct_gap_eV": 2.54, "density_g_per_cm3": 4.01, "volume_Å3_per_atom": 14.02, "magnetic_order": "none", "formation_energy_with_spin_orbit_eV_per_atom": -1.42, "band_gap_with_spin_orbit_eV": 2.54, "least_direct_gap_with_spin_orbit_eV": 2.54, "dimensions_of_bonding": 3, "is_polar": false, "nearest_neighbours_Å": {"Si–N": 1.72, "Ta–N": 1.89, "Ca–N": 2.34}, "neighbours": {"Ca1": "5 N (2 at 2.35, 2 at 2.38 and 1 at 2.40 Å) [CaN₅ square pyramid]", "Ca2": "6 N at 2.44 to 2.70 Å", "Ca3": "6 N at 2.34 to 2.71 Å [CaN₆ octahedron, uneven bonds, angles 67 to 111°]", "Ca4": "6 N at 2.42 to 2.97 Å [2 more N at 3.31 to 3.33 Å]", "Ta": "5 N (1 at 1.89, 2 at 2.00 and 2 at 2.26 Å) and 1 Si at 2.79 Å [TaN₅ square pyramid]", "Si1": "4 N (2 at 1.74, 1 at 1.80 and 1 at 1.81 Å) and 1 Si at 2.37 Å [SiN₄ tetrahedron, angles 96 to 116°]", "Si2": "4 N (2 at 1.72 and 2 at 1.78 Å), 1 Si at 2.37 Å and 1 Ta at 2.79 Å [SiN₄ tetrahedron, angles 98 to 113°]", "N1 and N3": "2 Si at 1.78 to 1.81 Å (82 to 83° apart) and 4 Ca at 2.67 to 2.97 Å", "N2 and N4": "1 Ta at 1.89 to 2.00 Å and 5 Ca at 2.35 to 2.61 Å", "N5": "1 Si at 1.74 Å and 5 Ca at 2.38 to 2.59 Å", "N6": "1 Si at 1.72 Å, 1 Ta at 2.26 Å and 4 Ca at 2.34 to 2.79 Å"}, "shortest_distances_of_other_pairs_Å": {"Ca–Si": 2.77, "Ca–Ta": 3.15, "Ca–Ca": 3.25}, "lowest_mixture_of_other_formulas": [{"formula": "Ca5Si2N6", "space_group": "C2/c", "share_of_atoms": 0.684, "formation_energy_eV_per_atom": -1.348, "structure_is_from": "the Materials Project"}, {"formula": "Ca2TaN3", "space_group": "Cmc2_1", "share_of_atoms": 0.316, "formation_energy_eV_per_atom": -1.48, "structure_is_by_analogy": true}], "energy_above_that_mixture_meV_per_atom": -31}, "notes_on_the_results": {"notes": ["Through its 5 to 6 N, each Ca shares edges with 6 to 8 Ca, 0 to 2 Ta and 1 to 2 Si, and corners with 5 to 8 Ca (Ca–N–Ca 100 to 173°), 1 to 2 Ta and 0 to 3 Si. Through its 5 N, Ta shares edges with 7 Ca and 1 Si, and corners with 9 Ca. Through its 4 N, Si1 shares edges with 5 Ca and 1 Si, and corners with 8 Ca. Through its 4 N, Si2 shares edges with 4 Ca, 1 Ta and 1 Si, and corners with 8 Ca.", "The formation energy is relative to fcc Ca, bcc Ta, diamond Si and N₂ molecules.", "The relaxed crystal is itself among the listed phases, one built by analogy with a form of Ca₇NbSi₂N₉.", "No moments survive from a start with parallel spins.", "The band gap is direct, at Γ."]}, "run_times": {"relaxation_and_ground_state": ["The learned potential PET-MAD, first guess at the structure, which DFT may not use (38 atoms): 23 s on 4 vCPUs (AMD EPYC).", "r²SCAN single point, 2 runs (38 atoms): 15 s (24 k-points, spin-polarised) and 19 s (72 k-points) on 16 vCPUs (AMD EPYC).", "r²SCAN single point (38 atoms, 12 k-points): 22 s on 4 vCPUs (AMD EPYC).", "r²SCAN relaxation (38 atoms, 24 k-points, 6 steps): 20 s on 16 vCPUs (AMD EPYC).", "r²SCAN single point with band energies, 2 runs (38 atoms, 24 k-points): 20 s (bands at 21 k-points) and 29 s (bands at 74 k-points) on 16 vCPUs (AMD EPYC).", "r²SCAN+SOC single point with band energies (38 atoms, 12 k-points, bands at 11 k-points): 34 s on 16 vCPUs (AMD EPYC).", "Together these used 40 vCPU-minutes."]}}